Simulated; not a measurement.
{"property": "core-level binding energies and their shifts (XPS)", "surface": "amorphous Al₂O₃ with 7.2 OH per nm²", "species": "SiBr4 (silicon tetrabromide), after a reaction on the surface. It is split into Br3HOSi (with OH from the slab, with no bond to the surface) and Br (bonded to the surface's Al). Within the adsorbate 1 Br–Si bond opened. Within the slab 1 Al–O bond opened.", "structure_from": "r²SCAN+rVV10 in our DFT code relaxed it, after a search with a learned potential. That search was for the whole adsorbate and met this product on the way, so other products may lie lower, and the barrier to it wasn't calculated. In that functional it lies at -1.66 eV from the clean slab and the free adsorbate.", "series": ["Core levels of the products of the adsorption of the compounds SiX4 on amorphous Al₂O₃ with 7.2 OH per nm², changing the ligands", "Core levels of the products of the adsorption of the compounds MBr4 on amorphous Al₂O₃ with 7.2 OH per nm², changing the central atom M"], "slab": "The slab was cut from a glass that the learned potential PET-MAD-S 1.6 quenched from the melt, and that r²SCAN+rVV10 relaxed to zero stress. Its lower part is held, and carries three split water molecules. That potential placed the water, and annealed the slab, and r²SCAN+rVV10 then chose among several forms. Here its cell has 36 Al, 61 O, 14 H, Si and 4 Br in all, on 1.11 nm², which makes 0.90 of the added species per nm². This is one patch of 1.1 nm² of one glass, whose sites differ from each other and from other patches'. The clean face is metastable, as a rearranged form of a slab of 111 atoms lies about 1.0 eV lower in r²SCAN+rVV10.", "definition": "A binding energy is the energy that takes one electron out of that atom's core shell, with the other electrons relaxed and the nuclei held, as in the main line of an X-ray photoelectron spectrum (XPS). It counts from the clean face's vacuum level, with the substrate's own lines held where they are on the clean face, as spectra are aligned in practice. A measured spectrum counts from the sample's Fermi level, and so lies several eV lower, so it's the distances between the lines here, the substrate's included, that compare with one. A shift is this line less the other, so that a positive one is a higher binding energy. Its initial-state part is the change in the depth of the shell's Kohn–Sham level without a hole, and its final-state part is the rest, which is negative where the hole is better screened. Satellites, multiplets and vibrations are left out.", "method": "Plane-wave PAW DFT in VASP 6.6.1, in r²SCAN, HSE06 and PBEsol, all on that one structure, with a cutoff of 450 eV, real-space projectors, Gaussian smearing of 0.05 eV, the Γ point, and the Coulomb kernel cut off across the vacuum. The PAW files are Al_GW, O, H, Si_GW and Br_GW. Each energy is the difference of two self-consistent total energies, with and without the hole (ΔSCF). The hole is spherical and has no spin, and the rest of the core is frozen. The runs have no spin. The electron leaves the slab. Our own classical correction turns the thin slab, with a hole in every cell, into a thick solid with one hole. It treats the hole as a charge in a layered dielectric (after Komsa and Pasquarello, Phys. Rev. Lett. 110, 095505, 2013), whose permittivity is the slab's own answer to a field in r²SCAN. With a hole the bands' fillings are held, with few or no empty bands, so VASP's warnings of too few bands and of their order are expected. The energy is minimised until a step gains under 3 meV, or for at most 16 steps (twice, if those still gain over 30), in PBEsol from the ground state's orbitals, and then in each other functional from the last one's. That aims at the state which grows out of the ground state, though where the hole pulls an empty level down, electrons can drift into it. Charges are Bader's, from critic2, and count the hole's own. They're only a rough guide to a shift, since a hole makes its atom's basin swell, and the border between two atoms of one element moves easily. So a species' gain of Bader electrons overstates what the hole draws from the slab, most of all where its atom is bonded to the surface. A bond here is a distance within about 0.4 Å of the sum of two covalent radii.", "scale": "The calculation gives only differences, so each functional is made to match one measured line of each element, which no shift depends on: Si 2p3/2 at 107.1 eV in SiH4 gas (our estimate from the 107.3 eV that Ozaki et al., 2016 give for Si 2p, which we take for the doublet's centre); Br 3d5/2 at 77.36 eV in HBr gas (as given by Beach, 1985); Al 2p3/2 at 72.7 eV from the Fermi level in aluminium (as given by Preobrajenski et al., 2021), with HSE06 made to match r²SCAN on AlCl3 gas instead; O 1s at 539.9 eV in H2O gas (as given by Ozaki et al., 2016). ", "known_errors": "Our lab check was on OH, water and small molecules on oxides, half of them on TiO₂. r²SCAN missed 14 measured shifts between two lines of one element in one sample by 0.30 eV on average, or 11% of their mean size (HSE06 by 0.31 eV and PBEsol by 0.29 eV), and by 1.1 at most, and had the right sign in 14 of the 14 of 0.2 eV or more. It missed 4 distances between lines of unlike elements by 0.34 eV on average, or 0.16% (HSE06 by 0.26 eV and PBEsol by 0.53 eV), and by 0.5 at most. That met our own marks. It had no case like this one, with such a species on this sort of substrate, so these values' errors may be larger. The scale of Al is set in a metallic crystal, and carries over to other materials less well. On such scales r²SCAN's binding energies of gases were off from measurements by -0.1 to +0.1 eV for Sn, -1.2 to -0.3 eV for Ti, -1.1 to -0.3 eV for Cr, +0.3 to +0.4 eV for Fe and +0.2 to +0.9 eV for Co (at most 0.3%), and no other element was tested. A distance between such a line and another element's has that error too, and shifts between like compounds should be surer. On the molecules by which we chose the PAW files, r²SCAN's shifts differed on average from those of all-electron PySCF, whose whole core relaxes, by 0.18 eV for Si (7%; 6 molecules; 0.11 eV in the final-state part alone), 0.08 eV for Br (3%; 4 molecules; 0.01 eV in the final-state part alone), 0.15 eV for Al (6%; 6 molecules; 0.09 eV in the final-state part alone) and 0.03 eV for O (2%; 8 molecules; 0.05 eV in the final-state part alone). In tests on a few insulators and semiconductors, a line moved by 0.03 eV on average and 0.16 at most with the holes twice as far apart, at the same coverage (21 holes, in PBEsol); by 0.03 eV on average and 0.10 at most with a thicker slab (9 holes, in PBEsol); by 0.01 eV on average and 0.08 at most with a finer k-mesh (15 holes, in PBEsol); by 0.03 eV on average and 0.13 at most with a cutoff of 600 eV and exact projectors (9 holes, in r²SCAN). Between our thin slabs of one compound, the distance of the substrate's own lines from each other varies by up to about 0.4 eV (0.7 in SrTiO₃). No shift of a surface species from a free molecule was checked against measurements, and such a one also has the error of the face's vacuum level. The lines are for this coverage, and include the field of the species in the other cells. In three PBEsol tests outside metals, a quarter of the coverage moved a line by 0.14 to 0.37 eV, or 14 to 27% of the species' change to the vacuum level. A line also depends on its structure: bonds 0.02 Å shorter moved one molecule's Hf 4f by 0.22 eV.", "substrate": {"about": "Its own lines are of a hole on one atom near the clean slab's middle, which is only 5 Å under its outermost atoms, moved by their initial-state shifts to the mean of that element's atoms there.", "binding_energy_eV": {"Al 2p3/2": {"r²SCAN": 79.2, "HSE06": 79.16, "PBEsol": 78.93}, "O 1s": {"r²SCAN": 536.03, "HSE06": 535.99, "PBEsol": 536.04}}, "standard_deviation_of_those_atoms'_levels_in_r²SCAN_eV": {"Al": 0.38, "O": 0.44}, "electronic_permittivity_in_the_slab's_middle_in_r²SCAN": 2.8, "change_of_the_vacuum_level_from_the_clean_face's_in_r²SCAN_eV": 0.61}, "lines": [{"line": "Si 2p3/2", "atom": "Si1", "which_is": "Si in Br3Si, bonded to 3 Br, and to O of the surface", "atoms_like_it_with_itself": 1, "bond_lengths_ang": {"Br": [2.19, 2.23, 2.23], "surface O": [1.59]}, "height_over_the_clean_face's_outermost_heavy_atom_ang": 1.0, "binding_energy_eV": {"r²SCAN": 108.15, "HSE06": 108.24, "PBEsol": 107.92}, "shifts": [{"from": "free SiBr4's Si bonded to 4 Br", "eV": {"r²SCAN": -1.5, "HSE06": -1.49, "PBEsol": -1.56}, "initial-state_part_in_r²SCAN_eV": -1.01, "final-state_part_in_r²SCAN_eV": -0.49}], "in_r²SCAN": {"bader_charge_without_and_with_the_hole_e": [2.8, 1.92], "species'_gain_of_bader_electrons_with_the_hole": 0.26, "correction_for_the_hole's_images_already_included_eV": 3.16}}, {"line": "Br 3d5/2", "atom": "Br2", "which_is": "Br, bonded to Al of the surface", "atoms_like_it_with_itself": 1, "bond_lengths_ang": {"surface Al": [2.3]}, "height_over_the_clean_face's_outermost_heavy_atom_ang": 0.4, "binding_energy_eV": {"r²SCAN": 73.91, "HSE06": 73.91, "PBEsol": 73.88}, "shifts": [{"from": "free SiBr4's Br bonded to Si", "eV": {"r²SCAN": -2.64, "HSE06": -2.64, "PBEsol": -2.64}, "initial-state_part_in_r²SCAN_eV": -2.02, "final-state_part_in_r²SCAN_eV": -0.62}], "in_r²SCAN": {"bader_charge_without_and_with_the_hole_e": [-0.8, 0.04], "species'_gain_of_bader_electrons_with_the_hole": 0.13, "correction_for_the_hole's_images_already_included_eV": 3.01}}, {"line": "Br 3d5/2", "atom": "Br3", "which_is": "Br in Br3Si, bonded to Si", "atoms_like_it_with_itself": 3, "bond_lengths_ang": {"Si": [2.23]}, "height_over_the_clean_face's_outermost_heavy_atom_ang": 1.1, "binding_energy_eV": {"r²SCAN": 75.25, "HSE06": 75.26, "PBEsol": 75.18}, "shifts": [{"from": "free SiBr4's Br bonded to Si", "eV": {"r²SCAN": -1.29, "HSE06": -1.28, "PBEsol": -1.34}, "initial-state_part_in_r²SCAN_eV": -0.53, "final-state_part_in_r²SCAN_eV": -0.76}], "in_r²SCAN": {"bader_charge_without_and_with_the_hole_e": [-0.67, 0.06], "species'_gain_of_bader_electrons_with_the_hole": 0.11, "range_of_the_like_atoms'_initial-state_shifts_from_this_one_eV": [-0.19, 0.08], "correction_for_the_hole's_images_already_included_eV": 3.15}}, {"line": "Al 2p3/2", "atom": "Al4", "which_is": "surface Al bonded to 4 O, and to Br of the species", "atoms_like_it_with_itself": 1, "bond_lengths_ang": {"O": [1.77, 1.85, 1.86, 2.19], "species Br": [2.3]}, "height_over_the_clean_face's_outermost_heavy_atom_ang": -1.4, "binding_energy_eV": {"r²SCAN": 79.73, "HSE06": 79.7, "PBEsol": 79.44}, "shifts": [{"from": "the substrate's own line", "eV": {"r²SCAN": 0.53, "HSE06": 0.55, "PBEsol": 0.5}, "initial-state_part_in_r²SCAN_eV": 0.52, "final-state_part_in_r²SCAN_eV": 0.01}], "in_r²SCAN": {"bader_charge_without_and_with_the_hole_e": [2.46, 2.76], "correction_for_the_hole's_images_already_included_eV": 2.9}}, {"line": "O 1s", "atom": "O5", "which_is": "surface O bonded to H, and to Si of the species", "atoms_like_it_with_itself": 1, "bond_lengths_ang": {"H": [1.0], "species Si": [1.59]}, "hydrogen_bonds": ["donated to O, 1.65 Å from the H"], "height_over_the_clean_face's_outermost_heavy_atom_ang": -0.1, "binding_energy_eV": {"r²SCAN": 537.09, "HSE06": 537.05, "PBEsol": 537.03}, "shifts": [{"from": "the substrate's own line", "eV": {"r²SCAN": 1.06, "HSE06": 1.06, "PBEsol": 0.99}, "initial-state_part_in_r²SCAN_eV": 0.67, "final-state_part_in_r²SCAN_eV": 0.39}], "in_r²SCAN": {"bader_charge_without_and_with_the_hole_e": [-1.5, -0.88], "correction_for_the_hole's_images_already_included_eV": 3.05}}], "agreement_of_the_functionals": {"shifts_whose_sign_they_agree_on": 5, "shifts_whose_sign_they_disagree_on": 0, "their_mean_span": "0.05 eV, or 4% of the shifts' mean size"}, "clean_face's_top_atoms'_binding_energies_in_r²SCAN_eV": ["O bonded to H and 2 Al, 1.3 Å deep: 537.32", "O bonded to H and 2 Al, 2.4 Å deep: 537.54", "Al bonded to 5 O, 1.4 Å deep: 79.40", "Al bonded to 5 O, 3.2 Å deep: 79.84", "O bonded to H and Al, 0.0 Å deep: 536.31", "O bonded to H and Al, 0.5 Å deep: 537.19", "O bonded to H and 3 Al, 2.9 Å deep: 537.35", "Al bonded to 6 O, 2.8 Å deep: 79.67", "O bonded to 3 Al, 2.8 Å deep: 535.97", "O bonded to 3 Al, 2.8 Å deep: 536.76", "Al bonded to 4 O, 3.0 Å deep: 79.31", "O bonded to 2 Al, 2.5 Å deep: 535.84"], "structure": {"about": "In Å, with z along the outward normal. The atoms with lines are numbered, and the rest of the species and the slab's nearest atoms follow.", "cell_ang": [[10.363, 0.0, 0.0], [-0.074, 10.699, 0.0], [0.0, 0.0, 25.0]], "atoms": ["Si1 0.00 0.00 0.00", "Br2 -4.24 -1.09 -0.66", "Br3 2.12 0.67 0.04", "Al4 -5.67 -1.12 -2.46", "O5 -0.80 0.78 -1.12", "Br -0.86 0.41 1.97", "Br 0.01 -2.20 -0.33", "H -1.16 0.38 -1.96", "O -6.16 0.50 -2.96", "O -5.41 -2.70 -3.39", "O -7.18 -2.08 -1.93", "O -4.15 -0.71 -3.98", "H -7.86 -1.84 -1.28", "O -1.75 0.14 -3.48", "Al -6.69 -3.68 -2.66", "H -3.27 -0.38 -3.61", "Al -5.17 0.74 -4.52", "H -0.53 -4.21 -2.45", "Al -4.04 -2.42 -4.60", "O -7.14 -0.49 -5.14", "O -0.96 2.96 -3.46", "Al -2.19 1.75 -4.01", "O -8.76 1.09 -3.42", "Al -7.18 2.01 -3.19", "H -1.40 4.27 -1.02"]}, "run_times": ["the ground state of a slab in VASP, in PBEsol and then r²SCAN and then HSE06, with its answer to a field (116 atoms): 1,506 s on 16 vCPUs (AMD EPYC).", "a core hole of a slab in VASP, in PBEsol and then r²SCAN and then HSE06, 5 runs (116 atoms): 440 to 501 s each on 16 vCPUs (AMD EPYC, Intel Xeon)."]}